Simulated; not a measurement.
{"formula": "AcCuSb2", "space_group": "P4/nmm", "property": "optical response and colour of a metal", "method": {"name": "r²SCAN+rVV10", "program": "dft", "known_error": "In our tests on 21 metals, its reflectance near 633 nm missed the measured one by 4 percentage points in the median, but by 19 to 28 in copper, TiN and AuAl₂, and in an earlier test by 38 in VN."}, "notes": ["The spectrum is that of independent particles, without local fields or spin–orbit coupling. The free electrons' damping isn't calculated, but taken as 0.1 eV. The transitions between bands are smeared by 0.1 eV, and their lifetimes, which would smooth peaks and dips, are left out.", "A reflectance is a flat surface's at normal incidence, and the colour is that of its mirror reflection in daylight. They and ε are means over polarisations. The film is free-standing and has that mean ε, and the sunlight is AM1.5G. The sphere is far smaller than the wavelength, and a value for a range is a mean over photon energy. The dip is the lowest clear local minimum from 390 to 750 nm, and its place is only rough.", "r²SCAN+rVV10 puts the filled d bands of Cu too high, so any transitions from them begin too low, in a true metal by some tenths of an eV.", "The lowest plasmon is taken as the first energy at which ε₁ rises through zero with an ε₂ under 2, or under 5 if that zero is sharp. The strongest peak of energy loss can lie far higher. Over 8 eV ε₁ often grazes zero, so the plasmon can be many eV wide, and another zero could have counted. Its energy hasn't been tested against measurement."], "values": {"unscreened_plasma_energy_of_free_electrons_eV": 4.73, "least_unscreened_plasma_energy_over_polarisations_eV": 0.94, "polarisation_of_plasmon_and_onset": "across c", "lowest_plasmon_eV": 13.39, "interband_onset_eV": null, "reflectance_percent": {"450 nm": 46, "550 nm": 40, "633 nm": 40, "650 nm": 39}, "permittivity_at_633_nm": {"ε1": 7.8, "ε2": 11}, "dip_in_reflectance": {"wavelength_nm": 720, "reflectance_percent": 37}, "interband_ε2": {"0.5 eV": 20, "0.75 eV": 17, "1 eV": 8.8, "1.25 eV": 7.1, "1.5 eV": 7.3, "2 eV": 11, "3 eV": 19, "5 eV": 8.6}, "colour_CIELAB": {"L*": 70, "a*": 1, "b*": -6, "C*": 6}, "sunlight_absorbed_by_an_opaque_piece_percent": 50, "daylight_through_a_10_nm_film_percent": 35, "width_of_hyperbolic_range_eV": 0.99, "absorption_of_a_small_sphere_in_water_um2_per_um3": {"400 to 700 nm": 11, "700 to 1350 nm": 8.3}, "mean_interband_ε2_from_800_to_2500_nm": 12}, "structure": {"origin_choice": 2, "cell": {"a": 4.426, "c": 10.855}, "sites": [["Ac", "2c", 0.25, 0.25, 0.2488], ["Cu", "2a", 0.75, 0.25, 0], ["Sb", "2b", 0.75, 0.25, 0.5], ["Sb", "2c", 0.25, 0.25, 0.8636]], "relaxed_in": "r²SCAN+rVV10", "starting_structure": "a calculated one from the Open Quantum Materials Database"}, "ground_state": {"method": "r²SCAN+rVV10", "program": "dft", "energy_above_hull_meV_per_atom": 0, "magnetic_order": "none"}, "notes_on_the_results": {"notes": ["The free electrons' plasma energy is 4.73 eV (5.8 across c and 0.9 along c). The plasmon is given for light polarised across c, where the crystal conducts best. That polarisation's ε₁ first rises through zero at 1.58 eV, but with an ε₂ of 8.4 that is too damped to count as a plasmon. The lowest zero that is sharp, or has little loss, is the plasmon at 13.39 eV.", "Up to 8 eV, the mean ε₂ of the transitions between bands has a local peak of 20 at 3.1 eV. For light polarised across c, the ε₂ of the transitions between bands is already over 1 at 0.3 eV, the lowest energy that is looked at, so no onset is given. A clear window, in which it stays under 1 just above the plasmon, is looked for only where the plasmon lies under 5 eV.", "At 633 nm, depending on the polarisation, it reflects 41% across c and 38% along c, a contrast of 2 points by the unrounded values.", "Between 0.5 and 5 eV, a small sphere of it in water absorbs with its most prominent peak at 1.48 eV, where its cross-section for each volume is 14 μm² per μm³ and ε is −2.6 + 8.2i for the polarisation that absorbs most. By 5 eV that cross-section has risen further, to 58. The sphere's plasmon needs ε₁ near −3.5 and a small ε₂.", "From 0.3 eV, the lowest energy that is looked at, to 1.29 eV the crystal is hyperbolic: ε₁ is negative for one polarisation and positive for another, and in both larger in size than ε₂. The loss matters least at 0.51 eV, where ε is −104 + 50i across c and 16 + 7.6i along c. Its upper end is set by the negative ε₁, and just beyond it ε is −8.5 + 8.5i across c."]}, "run_times": {"this_property": ["r²SCAN+rVV10 single point with independent-particle optics (8 atoms, 294 k-points, 83 empty bands, k·p interpolation between the k-points): 63 min on 4 vCPUs (Intel Xeon)."]}}